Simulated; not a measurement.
{"material": "amorphous Si₈₂Na₁₂Ca₆ oxide", "nominal_atomic_percent": {"Ca": 2.17, "Na": 4.35, "O": 63.77, "Si": 29.71}, "how_its_cells_were_made": "The learned potential PET-MAD-S 1.6 cooled 6 melts of about 99 atoms (starting temperature 3900 to 4400 K) at 86 to 97 K/ps, with its pressure corrected to DFT's, to 45% of their starting temperature, and then to 300 K in a few ps. VASP, in r²SCAN+rVV10 without spin, then relaxed each glass's atoms and volume at 0 K. Springs kept the hot anions from pairing. So fast a quench leaves more disorder than a real glass has, and the composition may really crystallise or unmix.", "cell": "Number 2 of 6. One cell's values scatter about the glass's.", "atoms_in_the_cell": {"Ca": 2, "Na": 4, "O": 62, "Si": 29}, "structure": {"method": "A learned potential's quench, last relaxed in r²SCAN+rVV10 by our DFT code.", "cubic_cell_side_angstrom": 11.085, "positions_angstrom": {"Ca": [[4.12, 9.42, 7.23], [6.64, 8.49, 9.04]], "Na": [[10.3, 2.43, 4.94], [4.79, 5.14, 7.16], [10.73, 10.72, 1.9], [2.53, 10.76, 3.85]], "O": [[9.74, 10.68, 6.17], [2.3, 6.66, 9.65], [10.22, 5.41, 3.04], [4.05, 1.35, 4.58], [1.85, 10.57, 8.83], [10.72, 3.41, 7.16], [3.92, 7.15, 3.09], [0.6, 5.42, 8.14], [4.37, 8.35, 9.26], [7.87, 2.61, 0.5], [7.55, 7.27, 1.7], [7.97, 0.8, 7.7], [3.52, 0.65, 7.09], [4.32, 2.6, 0.39], [6.31, 8.85, 6.8], [10.99, 6.37, 6.01], [7.16, 4.46, 6.87], [9.06, 8.93, 2.36], [6.88, 8.48, 4.18], [8.8, 8.45, 10.71], [2.32, 6.86, 5.07], [10.41, 1.03, 8.34], [7.68, 6.72, 5.8], [1.91, 2.69, 0.36], [2.25, 8.95, 10.81], [1.63, 2.06, 8.22], [3.8, 0.6, 10.38], [9.46, 4.61, 5.64], [7.76, 4.38, 9.71], [1.18, 0.06, 6.38], [6.61, 6.4, 8.57], [7.64, 4.91, 3.96], [5.75, 10.83, 8.75], [10.37, 7.0, 1.01], [5.03, 6.98, 5.45], [9.2, 5.63, 7.97], [8.4, 0.56, 1.85], [5.83, 1.37, 6.46], [3.84, 7.21, 0.58], [1.72, 0.3, 0.46], [3.88, 3.3, 6.45], [3.62, 9.13, 5.01], [1.66, 7.8, 7.39], [5.97, 4.54, 0.65], [10.47, 1.99, 1.03], [4.94, 3.23, 2.83], [10.89, 3.13, 9.83], [0.16, 0.12, 4.0], [0.45, 8.85, 5.27], [8.42, 4.91, 1.28], [3.41, 1.07, 2.13], [1.55, 6.49, 2.09], [6.0, 0.91, 2.82], [10.96, 9.99, 10.56], [9.02, 2.97, 2.92], [9.21, 9.73, 8.57], [5.95, 2.05, 9.12], [6.31, 0.4, 0.16], [3.5, 4.9, 1.6], [10.92, 7.73, 9.23], [6.58, 9.67, 1.9], [0.22, 4.54, 0.87]], "Si": [[6.81, 0.15, 1.67], [3.28, 7.81, 10.28], [10.44, 5.11, 7.0], [4.69, 3.85, 1.34], [6.48, 7.79, 5.62], [3.01, 1.46, 0.53], [0.11, 5.84, 1.79], [4.6, 1.68, 3.1], [8.95, 2.06, 1.56], [1.06, 7.47, 5.89], [0.07, 2.49, 8.39], [7.95, 5.15, 5.57], [7.47, 4.16, 0.18], [4.28, 1.85, 6.14], [1.5, 10.29, 10.41], [8.79, 4.62, 2.85], [0.08, 10.44, 5.38], [3.18, 6.45, 1.84], [0.38, 3.07, 0.25], [6.42, 1.04, 7.89], [9.36, 0.01, 7.68], [7.44, 8.58, 2.71], [9.0, 7.81, 1.13], [5.35, 0.81, 10.04], [10.04, 8.94, 9.74], [1.08, 6.86, 8.62], [2.0, 0.6, 7.66], [3.71, 7.59, 4.64], [7.66, 5.25, 8.31]]}}, "density": {"method": "The volume that VASP's r²SCAN+rVV10 gave after the learned potential's quench.", "known_error": "It was 4% from the measured density (root mean square) in 45 oxide glasses and dense films.", "g_per_cm3": 2.41}, "thermal_conductivity": {"method": "Calculated by the harmonic theory of Allen and Feldman, in r²SCAN+rVV10 without spin, by our plane-wave PAW DFT code. That relaxed the cell's atoms again at its volume, to 0.003 eV/Å, and found its force constants by perturbation theory, at 500 eV and Γ. They were interpolated to 4×4×4 wavevectors, with the long-ranged forces of the Born charges. A mode's diffusivity sums its couplings to the others by the heat flux, and we gave that sum's delta function a Gaussian's standard deviation of 1.5 meV, which is four spacings of the lower half of the modes. The modes have Bose–Einstein statistics, and the structure is frozen at every temperature. Anharmonicity, the long free paths of sound waves, any electrons' heat and a film's interfaces are left out.", "known_error": "It usually reads low, and it failed its check on films. For about 55 bulk oxide glasses at room temperature, it gave a median 0.8 of the measured value, and 0.65 to 1.1 for eight in ten. About a quarter of those were measured as diffusivities, which we multiplied by our own heat capacities. For 19 oxide and nitride films the median was 0.8 too, but that range was 0.5 to 1.6, and it predicted the changes between one laboratory's films no better than assuming none. In–Zn and In–Ga–Zn oxides read 0.45 to 0.75, and no oxide of Hf or Zr could be checked. Other temperatures are nearly unchecked, and the cold values can be much lower still, as Si₃N₄'s was at 100 K.", "at_300_k_w_per_m_k": 0.885, "along_x_y_and_z_at_300_k_w_per_m_k": [0.926, 0.79, 0.938], "by_temperature_w_per_m_k": {"100 K": 0.448, "150 K": 0.614, "200 K": 0.732, "250 K": 0.819, "300 K": 0.885, "400 K": 0.976, "500 K": 1.03, "600 K": 1.07}}, "dielectric_response": {"method": "Perturbation theory in r²SCAN+rVV10 by our DFT code, on a shifted 2×2×2 mesh, with the ions' part from the harmonic modes at Γ. One soft mode can dominate that part in a cell.", "known_error": "These weren't themselves checked against measurements. In 356 oxide cells both constants were a median 2% above those of a method in VASP, whose static constant erred by about 25% against measured oxides. That one was 1.6 to 1.8 times too high for five of nine films with much La or Zr, and only 0.4 to 0.6 of the four highest measured constants, those of Nb₂O₅, SrTa₂O₆, LaLuO₃ and a bismuth borate.", "electronic_dielectric_constant": 2.28, "static_dielectric_constant": 4.93, "mean_born_charges_e": {"Ca": 2.3, "Na": 1.11, "O": -1.63, "Si": 3.17}}, "run_times": ["r²SCAN+rVV10 relaxation, perturbation theory with a field and Allen–Feldman sums in our DFT code (97 atoms): 391 s on 16 vCPUs (AMD EPYC)."]}